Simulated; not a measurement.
{"formula": "CrH16C8O2Br2", "space_group": "P-1", "property": "surface energy and band edges", "of": {"face": "(0 1 1)", "termination": "H, with 2 H at 0.65 Å, C at 0.87 Å, HC (out of H2C) at 1.23 Å, HC at 2.11 Å, half a plane of H at 2.28 Å, C at 2.72 Å, H at 2.83 Å, O at 3.22 Å, H (out of H2C) at 3.35 Å and Br at 4.75 Å beneath it as cut"}, "method": {"name": "r²SCAN+rVV10 on a slab, with HSE06 for the band edges that are marked so", "program": "dft", "known_error": "Magnets with a gap are untested, and on ten faces of other crystals ionisation energies were on average 0.8 eV too low in r²SCAN and 0.4 eV off in HSE06, and up to 1.7 and 1.1 too low."}, "notes": ["The slab was started in the crystal's magnetic order, and no other was tried at the face.", "Layers, chains or molecules can stay where the learned potential left them, with forces under the limit, so the outer atoms' moves are unsure.", "The moments are sizes, for each element's outermost atoms, however deep those lie. Each is within a sphere whose radius is about 0.4 of its atom's shortest bond, so a change in that bond at the face changes the value by that alone.", "The cut isn't flat, but goes round some atoms.", "The cut breaks no bond between nearest neighbours.", "The slab's atoms weren't shaken in DFT, so any distortion that orders the orbitals at the face may have been missed. In our tests with a U on six faces whose ions have a choice of orbitals, shaking lowered two surface energies, by 12 and 23%.", "The slab is bare and stoichiometric. A learned potential (PET-OMat) chose its cut and starting positions, from which r²SCAN+rVV10 relaxed it, with its middle held. A reconstruction may have been missed.", "The remaining notes are on the crystal's structure and ground state.", "Without a U, the gap in r²SCAN+rVV10 of a compound with moments on an open d shell can be several times too narrow.", "r²SCAN+rVV10 can choose the wrong magnetic order, or give one to a crystal that really has none."], "values": {"surface_energy_J_per_m2": 0.21, "ionisation_energy_eV": 2.39, "electron_affinity_eV": 1.0, "ionisation_energy_hse06_eV": 3.5, "electron_affinity_hse06_eV": 0.02, "gap_at_face_eV": 1.39, "tensile_surface_stress_averaged_over_directions_N_per_m": -0.1, "outer_atoms_move_out_from_slab_middle_A": {"H": -0.01}, "moment_within_spheres_of_topmost_atoms_μB": {"Cr": 3.12}, "their_moment_within_spheres_in_the_crystal_μB": {"Cr": 3.13}}, "structure": {"cell": {"a": 4.004, "b": 7.376, "c": 9.159, "alpha": 87.61, "beta": 78.24, "gamma": 87.37}, "sites": [["Cr", "1a", 0, 0, 0], ["H", "2i", 0.0728, 0.2422, 0.4534], ["H", "2i", 0.098, 0.0303, 0.6478], ["H", "2i", 0.1175, 0.4613, 0.6374], ["H", "2i", 0.1834, 0.5835, 0.9098], ["H", "2i", 0.2093, 0.3828, 0.1517], ["H", "2i", 0.3634, 0.7527, 0.4605], ["H", "2i", 0.5047, 0.5488, 0.6615], ["H", "2i", 0.5059, 0.9307, 0.6578], ["C", "2i", 0.0634, 0.642, 0.8213], ["C", "2i", 0.1862, 0.7498, 0.5682], ["C", "2i", 0.2339, 0.582, 0.6666], ["C", "2i", 0.2366, 0.9033, 0.6657], ["O", "2i", 0.1007, 0.8386, 0.8169], ["Br", "2i", 0.3901, 0.7917, 0.1277]], "relaxed_in": "r²SCAN+rVV10", "starting_structure": "a measured one from the Crystallography Open Database", "slab": {"atoms": 174, "thickness_A": 17.4, "surface_cell": {"a": 8.01, "b": 11.68, "gamma": 102.2}}}, "ground_state": {"method": "r²SCAN+rVV10", "program": "dft", "energy_above_hull_meV_per_atom": 140, "magnetic_order": "antiferromagnetic"}, "run_times": {"this_property": ["The learned potential PET-OMat, first guess at the structure, which DFT may not use (58 atoms): 23 s on 4 vCPUs (Intel Xeon).", "The learned potential PET-OMat, screening and relaxations of candidate slabs, 6 runs: from 9 s (at most 96 atoms) to 26 min (at most 200 atoms, 11 faces) on 16 vCPUs (AMD EPYC), summing to 40 min.", "r²SCAN+rVV10 relaxation in a fixed cell, 6 runs (4 k-points, spin-polarised, cell with vacuum): from 43 s (174 atoms, 4 steps) to 2.0 min (174 atoms, 6 steps) on 16 vCPUs, summing to 7.7 min.", "r²SCAN+rVV10 single point, 12 runs (spin-polarised): from 13 s (58 atoms, 36 k-points) to 99 s (174 atoms, 9 k-points, cell with vacuum) on 16 vCPUs, summing to 9.7 min.", "r²SCAN+rVV10 single point with band energies, 4 runs (spin-polarised): from 9 s (58 atoms, 18 k-points, bands at 1 k-point) to 3.4 min (174 atoms, 9 k-points, bands at 20 k-points, cell with vacuum) on 16 vCPUs, summing to 7.2 min.", "HSE06 single point with band energies (58 atoms, 18 k-points, bands at 1 k-point, spin-polarised): 78 s on 32 vCPUs (Intel Xeon).", "HSE06 single point, 3 runs (116 atoms, 4 k-points, spin-polarised, cell with vacuum): 1.7 to 5.8 min each on 16 vCPUs, summing to 10 min.", "Together these used 21 vCPU-hours.", "These runs were for 3 cuts of its faces together."]}}